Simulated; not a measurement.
{"material": "amorphous Al₆₀Hf₂₆Sr₁₄ oxide", "family": "amorphous high-κ oxides", "design": {"base": "Al", "second": "Hf", "second_percent": 26, "third": "Sr", "third_percent": 14, "fourth": null, "fourth_percent": 0, "nitrogen": 0}, "nominal_atomic_percent": {"Al": 23.44, "Hf": 10.16, "O": 60.94, "Sr": 5.47}, "method": "The learned potential PET-MAD-S 1.6 cooled 6 melts of about 101 atoms (starting temperature 4000 to 4400 K) at 88 to 97 K/ps, with its pressure corrected to DFT's, to 45% of their starting temperature, and then to 300 K in a few ps. r²SCAN+rVV10 then relaxed each glass's atoms and volume at 0 K. Springs kept the hot anions from pairing. So fast a quench leaves more disorder than a real glass has, and the composition may really crystallise or unmix. VASP then calculated the cells in r²SCAN+rVV10 at one k-point, without spin. A cell counts as relaxed if no force is over 0.15 eV/Å. A learned potential proposes how the ions follow a strain or a field, and directions in which it slides are pinned. That can leave one cell's modulus a fifth too high. The moduli are Voigt's averages, an upper bound. Neighbours are counted within 1.32 times the cation's usual distance to its three nearest anions, and their means are over the cations. The mean bond length averages each kind of bond's median. The formation energy is from the elements' crystals and molecules, whose runs had their own cutoff and k-meshes, with no correction. The electrons' responses are plain r²SCAN's. The spectrum is of independent electrons on a finer mesh, with the empty bands raised by HSE06's shift. Tauc's line is fitted where α is 30,000 to 200,000 per cm, and no gap is given where it ends well below the cells' lowest transitions. The index is at 633 nm, from ε∞ in a finite field, with that spectrum's dispersion.", "check_against_measurements": {"summary": "Against measurements on dense films and bulk glasses of oxides and oxynitrides, this method's mean error, and its root-mean-square error in a change, were: density 1% low and 5% (45 cases); Young's modulus 18% low and 21% (29 cases); index 1% high and 3% (34 cases); dielectric constant κ 3% low and 37% (76 cases); Tauc gap 13% low and 23% (31 cases, and 1 with no value). Over amorphous materials of all sorts, they were 1% high and 2% for 50 bond lengths, and 1% high and 13% for 53 coordination numbers. No formation energy or thermal conductivity was compared.", "properties": {"density": {"bar": "met", "least_change_taken_as_resolved": "12%"}, "Young's modulus": {"bar": "missed, with an error in a change of 21% (23% among films), against a bar of 11% and 64% for predicting no change", "least_change_taken_as_resolved": "26%"}, "refractive index": {"bar": "missed, with an error in a change of 4.1% among films, against a bar of 3.5% and 19% for predicting no change", "least_change_taken_as_resolved": "7%"}, "dielectric constant κ": {"bar": "missed, with an error in a change of 37% (45% among films), against a bar of 15% and 90% for predicting no change", "least_change_taken_as_resolved": "57%"}, "Tauc gap": {"bar": "missed, with an error in a change of 23%, against a bar of 9% and 39% for predicting no change", "least_change_taken_as_resolved": "26%"}, "mean bond length": {"bar": "missed, with an error in a change of 2.7% among films, against a bar of 2% and 22% for predicting no change", "least_change_taken_as_resolved": "4%"}, "mean coordination number": {"bar": "missed, with an error in a change of 13% (15% among films), against a bar of 10% and 69% for predicting no change", "least_change_taken_as_resolved": "17%"}}}, "density_g_per_cm3": {"mean": 5.216, "standard_error": 0.07, "cells": 6}, "youngs_modulus_gpa": {"mean": 126.347, "standard_error": 5.742, "cells": 6}, "refractive_index": {"mean": 1.791, "standard_error": 0.006, "cells": 4}, "static_dielectric_constant": {"mean": 10.83, "standard_error": 0.192, "cells": 4}, "tauc_gap_ev": {"mean": 5.881, "standard_error": 0.053, "cells": 4}, "mean_coordination": {"mean": 5.284, "standard_error": 0.066, "cells": 6}, "mean_bond_length_angstrom": {"mean": 2.044, "standard_error": 0.008, "cells": 6}, "formation_energy_ev_per_atom": {"mean": -3.382, "standard_error": 0.009, "cells": 6}, "reuss_lower_bound_on_youngs_modulus_gpa": 114.899, "neighbours": {"Al": {"O": {"number": 4.437, "median_distance_angstrom": 1.791}}, "Hf": {"O": {"number": 6.082, "median_distance_angstrom": 2.096}}, "O": {"Al": {"number": 1.712, "median_distance_angstrom": 1.791}, "Hf": {"number": 1.008, "median_distance_angstrom": 2.096}, "Sr": {"number": 0.668, "median_distance_angstrom": 2.612}}, "Sr": {"O": {"number": 7.455, "median_distance_angstrom": 2.612}}}, "spectrum": {"note": "Near and below the gap it includes the defect states that so fast a quench leaves.", "photon_energy_ev": [4.9, 5.4, 5.9, 6.4, 6.9, 7.4, 7.9, 8.4, 8.9], "epsilon_2": [0.0, 0.012, 0.062, 0.216, 0.674, 1.375, 2.25, 2.918, 3.06]}, "notes_on_the_results": {"remarks": ["HSE06's highest filled and lowest empty levels at Γ, which may be a defect's, lie 5.09, 5.31, 5.25, 5.00 eV apart in the cells. It puts the six levels on each side of the gap 1.15 eV further apart, on average, than r²SCAN does.", "Tauc's line is fitted to the cells' mean r²SCAN spectrum of independent electrons, raised by that much, where α is 30,000 to 200,000 cm⁻¹. α first reaches 10,000 cm⁻¹ at 5.95 eV and 100,000 cm⁻¹ at 6.90 eV.", "The cells' own indices are 1.794, 1.803, 1.792, 1.776, and those cells' mean density is 5.181 g/cm³."]}, "run_times": ["melt and quench on the learned potential PET-MAD-S 1.6 (with VASP's single points, to correct its pressure), 6 runs (97 to 103 atoms): 5,842 to 9,343 s each on 4 vCPUs (AMD EPYC).", "r²SCAN+rVV10 relaxation in VASP, 6 runs (97 to 103 atoms): 279 to 1,542 s each on 16 vCPUs (AMD EPYC, Intel Xeon).", "r²SCAN response to a field in VASP, 4 runs (100 to 103 atoms): 1,468 to 1,722 s each on 16 vCPUs (AMD EPYC).", "r²SCAN+rVV10 force constants in VASP, 4 runs (100 to 103 atoms): 645 to 1,757 s each on 16 vCPUs (AMD EPYC).", "r²SCAN+rVV10 elastic constants in VASP, 6 runs (97 to 103 atoms): 614 to 2,223 s each on 16 vCPUs (AMD EPYC, Intel Xeon).", "HSE06 levels in VASP, 4 runs (100 to 103 atoms): 107 to 239 s each on 16 vCPUs (AMD EPYC, Intel Xeon).", "r²SCAN optical spectrum in VASP, 4 runs (100 to 103 atoms): 445 to 890 s each on 16 vCPUs (AMD EPYC)."]}